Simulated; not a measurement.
{"formula": "ScN", "space_group": "Fm-3m", "property": "doping limits", "method": {"name": "r²SCAN supercells of the charged native defects, at one k-point, corrected for their size, and set against HSE06's band edges, with the energies of some that come near setting a limit from a larger supercell of 128 atoms", "program": "VASP 6.6.1, with our DFT code for the band edges and the permittivity, and pydefect 0.10.1 for the correction", "known_error": "Where two crystals' limits differed by 0.75 eV or more, the one with the lower value had reached the higher measured carrier density in 26 of 26 p-type pairs, mostly against three oxides, and 36 of 47 n-type ones, and in wide gaps the limits can be too hopeful by 0.7 eV or more."}, "notes": ["The limits are from vacancies of Sc and N; interstitial Sc and N; the antisites N on Sc and Sc on N. Net charges are in brackets, with any spin. With its electrons paired, each is taken at its usual charges, or, if it has none, at growing charges of both signs, up to one that is too great for it, and beyond 4 only as far as its ions' full charges lead. Unpaired electrons are tried where one of those states has a level for them. A listed state needn't be the defect's stable one anywhere in the gap, and at a high charge may include carriers that the host traps beside it. The supercell has 54 atoms, and its images lie 9.5 Å apart. There, at one mean-value k-point, away from Γ, VASP relaxed 55 defect structures with PBEsol, and then, with r²SCAN, each defect's best at each charge that it held. A relaxation stops, often at its first step in the second functional, once it is predicted to gain under 4 meV more in the first or 8 meV in the second, and that gain is counted. One that runs out of steps may have up to 50 meV left. The size correction (after Kumagai and Oba) uses a static permittivity of 50.", "A limit is the Fermi level at which the first of these native defects costs nothing, and says nothing of whether a dopant dissolves or is shallow."], "caution": "The crystal's structure or ground state is in some doubt; see the notes after the results.", "values": {"host_band_gap_eV": 0.92, "p_type_limit_above_valence_band_eV": -0.39, "n_type_limit_below_conduction_band_eV": -2.5, "growth_for_these_limits": "the best for each doping"}, "structure": {"cell": {"a": 4.498}, "sites": [["Sc", "4a", 0, 0, 0], ["N", "4b", 0.5, 0.5, 0.5]], "relaxed_in": "r²SCAN", "starting_structure": "a measured one from the Crystallography Open Database"}, "ground_state": {"method": "r²SCAN", "program": "our DFT code", "energy_above_hull_meV_per_atom": 0, "magnetic_order": "none"}, "notes_on_the_results": {"notes": ["Aligned by the mean electrostatic potential, HSE06's valence-band top lies 0.38 eV below r²SCAN's, and its conduction-band bottom 0.22 eV above r²SCAN's, whose gap is 0.32 eV with the supercell's settings. The chemical potentials are bounded by the crystal's competing phases, calculated in our DFT code with r²SCAN at 0 K, and by N₂ at 1000 K and 1 bar, with free energies from CODATA and the NIST-JANAF tables. Any lower form of its own formula is ignored.", "With r²SCAN, VASP also relaxed the defects that come within 0.2 eV of setting a limit in a larger supercell, of 128 atoms whose images lie 12.7 Å apart, and corrected them likewise. That changed their energies by −0.22 eV for the N vacancy (2+, spin 1/2), −0.38 eV for the N vacancy (3+) and −0.33 eV for the Sc vacancy (3−). The results include those changes, while the structures and the other defects' energies are the first cell's. The first cell alone gave a p-type limit of −0.50 eV and an n-type limit of −2.61 eV. In our tests, doubling the cell once more moved such defects' pinning levels by 0.03 eV on average, either way, and by 0.16 at most.", "p-type limit: −0.39 eV, counted from the valence-band top into the gap, and so inside the band. Only with the Fermi level there would the N vacancy (2+, spin 1/2) cost nothing. This is in the growth that favours p-type doping most, with chemical potentials, counted from the elements at 0 K, of −3.33 eV for Sc and −1.03 eV for N, in equilibrium with N₂ gas at 1000 K and 1 bar.", "In that growth, with the Fermi level at the valence-band top, the formation energies, in the order in which the donors would pin it, are 0.79 eV for the N vacancy (2+, spin 1/2), 1.57 eV for the N vacancy (3+), 4.87 eV for interstitial N (3+), 10.25 eV for Sc on N (6+), 8.95 eV for Sc on N (5+, spin 1/2), 1.85 eV for the N vacancy (+), 9.15 eV for Sc on N (4+), 4.63 eV for interstitial N (2+, spin 1/2), 7.51 eV for interstitial Sc (3+), 10.38 eV for Sc on N (3+, spin 1/2), 7.21 eV for N on Sc (2+), 4.62 eV for interstitial N (+, spin 1), 11.66 eV for Sc on N (2+) and 8.18 eV for N on Sc (+, spin 1/2). Where a defect costs more at a greater charge, by these energies it never takes that charge with the Fermi level in the gap. Around the N vacancy (2+, spin 1/2), its 6 nearest Sc (at first 2.25 Å away) move about 0.1 Å outwards.", "n-type limit: −2.50 eV, counted from the conduction-band bottom into the gap, and so inside the band. Only with the Fermi level there would the Sc vacancy (3−) cost nothing. This is in the growth that favours n-type doping most, with chemical potentials, counted from the elements at 0 K, of −0.22 eV for Sc and −4.14 eV for N, in equilibrium with solid Sc₆N₅ from Alexandria. The limit depends on how stable solid Sc₆N₅ really is, for which only a predicted structure was used.", "In that growth, with the Fermi level at the conduction-band bottom, the formation energies, in the order in which the acceptors would pin it, are 7.51 eV for the Sc vacancy (3−), 15.25 eV for N on Sc (4−), 11.99 eV for interstitial N (3−), 14.76 eV for N on Sc (3−, spin 1/2), 14.34 eV for N on Sc (2−, spin 1), 8.02 eV for interstitial N (−) and 14.22 eV for N on Sc (−, spin 1/2). Where a defect costs more at a greater charge, by these energies it never takes that charge with the Fermi level in the gap. Around the Sc vacancy (3−), its 6 nearest N (at first 2.25 Å away) move about 0.15 Å outwards.", "N on Sc (4+) and N on Sc (3+) are left out, since each doesn't hold that charge here, and takes electrons from the valence band or from distant atoms. The N vacancy (3−), the N vacancy (−), the N vacancy (2−), interstitial N (2−), N on Sc (6−), N on Sc (5−), Sc on N (2−) and Sc on N (−) are left out, since each doesn't hold that charge here, and gives electrons to the conduction band or to distant atoms. Whether a defect holds a charge was tested only in PBEsol or r²SCAN, so a state that is left out might be held with the Fermi level between r²SCAN's band edge and HSE06's. Both limits lie beyond r²SCAN's own band edges, so such a state could pin the Fermi level sooner. A hole or an electron in a wide orbital that is made of a band's own states is taken to move with that band's edge from r²SCAN to HSE06. The formation energies above include that change, which is 0.77 eV for the N vacancy (3+), 0.43 eV for Sc on N (2+), 0.77 eV for Sc on N (6+) and 0.22 eV for Sc on N (3+, spin 1/2). Far inside a band, a charge state that wasn't calculated can form first. So may one that the defect doesn't hold at the band's edge. Such a limit can therefore be too hopeful, by up to about 1 eV.", "The remaining notes are on the crystal's structure and ground state.", "In r²SCAN, a gap as narrow as this crystal's is often half the real one, or less."]}, "run_times": {"this_property": ["Our DFT code, r²SCAN single point (2 atoms, 7×7×7 k-mesh): 4 s on 4 vCPUs (AMD EPYC).", "Our DFT code, HSE06 single point with band energies (2 atoms, 9×9×9 k-mesh, bands at 1 k-point): 7 s on 16 vCPUs (AMD EPYC).", "Our DFT code, r²SCAN single point with band energies (2 atoms, 9×9×9 k-mesh, bands at 4 k-points): 3 s on 4 vCPUs (AMD EPYC).", "Our DFT code, r²SCAN DFPT Γ-point phonons, permittivity and Born charges with their ground state (2 atoms, 10×10×10 k-mesh, 14×14×14 k-mesh for the density and further k-points of its own for the field's response): 13 s on 4 vCPUs (AMD EPYC).", "pydefect, finite-size charge corrections, 81 runs: 2 to 3 s each on 4 vCPUs, summing to 3.1 min.", "Its runs, timed or not, include those on the perfect crystal, and any on an element, but not those behind its hull of competing phases."]}}